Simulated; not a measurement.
{"formula": "TaWSe4", "space_group": "P-6m2", "property": "relaxed structure and formation energy", "method": {"name": "r²SCAN+rVV10", "program": "our DFT code", "known_error": "On layered crystals in our tests, it missed measured formation enthalpies by 0.08 eV per atom and volumes by 1.9% on average. Its competing phases and elements may have used any of our builds. Put on one zero, their energies agreed within 0.13 meV per atom in nine of ten, but about one magnetic run in fifty ended in another state."}, "notes": ["The values with spin–orbit coupling rest on a further run, with no atom moved and the spins started along c. All the others leave it out. In our tests on six compounds, our DFT code and VASP differed by 0.01 eV per atom on average in the coupling's effect on the formation energy.", "The hull is built from a list of measured and predicted phases of these elements, in the same method. Most of those were relaxed by a learned potential and then loosely by DFT, which in a few left the potential's cell as it was.", "In our tests the cohesive energies of 22 transition metals missed by 0.4 eV per atom on average, and a compound carries its elements' errors in proportion.", "The states at the Fermi level are averaged over about 0.1 eV.", "A label such as Se1 counts that element's sites, in the structure's order.", "Through its 6 Se, Ta shares edges with 6 Ta. Through its 6 Se, W shares edges with 6 W.", "The formation energy is relative to bcc Ta, bcc W and trigonal Se.", "The magnetic orders were compared without spin–orbit coupling, which is strong on Ta, and can change which is lowest.", "r²SCAN+rVV10 can give a metal moments that are too large, or that the real one lacks, and can choose the wrong order."], "caution": "Some of these results are doubtful; see the notes after them.", "values": {"formation_energy_eV_per_atom": -0.761, "energy_above_hull_meV_per_atom": 15, "cohesive_energy_eV_per_atom": 5.35, "band_gap_eV": 0.0, "states_at_fermi_level_per_eV_per_atom": 0.25, "unenhanced_sommerfeld_coefficient_mJ_per_K2_per_mol_of_atoms": 0.59, "density_g_per_cm3": 8.77, "volume_Å3_per_atom": 21.48, "magnetic_order": "ferromagnetic", "kind_of_order_is_decided_in_this_method": false, "net_moment_μB_per_formula_unit": 0.71, "formation_energy_with_spin_orbit_eV_per_atom": -0.748, "band_gap_with_spin_orbit_eV": 0.0, "states_at_fermi_level_with_spin_orbit_per_eV_per_atom": 0.3, "dimensions_of_bonding": 2, "is_polar": false, "nearest_neighbours_Å": {"W–Se": 2.55, "Ta–Se": 2.58}, "neighbours": {"Ta": "6 Se at 2.58 Å and 6 Ta at 3.38 Å [TaSe₆ trigonal prism]", "W": "6 Se at 2.55 Å and 6 W at 3.38 Å [WSe₆ trigonal prism]", "Se1": "3 W at 2.55 Å", "Se2": "3 Ta at 2.58 Å"}, "lowest_mixture_of_other_formulas": [{"formula": "TaSe2", "space_group": "P6_3/mmc", "share_of_atoms": 0.5, "formation_energy_eV_per_atom": -0.938, "structure_is_from": "the Materials Project"}, {"formula": "WSe2", "space_group": "P6_3/mmc", "share_of_atoms": 0.5, "formation_energy_eV_per_atom": -0.614, "structure_is_from": "the Materials Project"}], "energy_above_that_mixture_meV_per_atom": 15}, "measured": ["Measured on W0.50Ta0.50Se2 (alloy, CdCl2 type, R-3m): density 8.999 g/cm³ (powder, X-ray density)."], "structure": {"cell": {"a": 3.377, "c": 13.055}, "sites": [["Ta", "1a", 0, 0, 0], ["W", "1d", "1/3", "2/3", 0.5], ["Se", "2g", 0, 0, 0.3745], ["Se", "2h", "1/3", "2/3", 0.1295]], "relaxed_in": "r²SCAN+rVV10", "before_relaxation": {"source": "a guess, made by putting other elements into a structure that a learned potential had relaxed, and scaling its cell", "space_group": "P-6m2", "cell": {"a": 3.326, "c": 14.467}, "sites": [["Ta", "1a", 0, 0, 0], ["W", "1d", "1/3", "2/3", 0.5], ["Se", "2g", 0, 0, 0.3843], ["Se", "2h", "1/3", "2/3", 0.1106]]}}, "notes_on_the_results": {"notes": ["DFT reaches this structure both by itself and after a learned potential has taken the relaxation's first steps. No distortion of lower symmetry was looked for, except any that an order of spins or orbitals brings, so the crystal may be unstable against one.", "The strongest bonds, judged by their lengths, form layers, and the shortest contact between those is Se–Se at 3.75 Å.", "Another structure of this formula, one from our own calculations in space group Pm, lies 15 meV per atom below the crystal. That structure has a formation energy of −0.776 eV per atom and 21.3 Å³ per atom, and is listed with 12 atoms in its primitive cell. On its own mesh of k-points, that structure's gap is zero in r²SCAN+rVV10.", "The magnetic order is undecided, since the lowest states are too close to rank with confidence.", "Its electrons could fill whole bands, but these overlap the next by at least 0.81 eV."]}, "run_times": {"relaxation_and_ground_state": ["The learned potential PET-MAD, first guess at the structure, which DFT may not use (6 atoms): 11 s on 4 vCPUs (AMD EPYC).", "Our DFT code, r²SCAN+rVV10 single point, 10 runs (6 atoms): from 10 s (98 k-points, spin-polarised) to 36 s (484 k-points, spin-polarised, light settings) on 4 vCPUs, summing to 3.5 min.", "Our DFT code, r²SCAN+rVV10 single point, 6 runs (spin-polarised, light settings): from 14 s (12 atoms, 242 k-points) to 53 s (12 atoms, 288 k-points) on 16 vCPUs (Intel Xeon), summing to 3.0 min.", "Our DFT code, r²SCAN+rVV10 relaxation, 3 runs (spin-polarised): from 16 s (6 atoms, 900 k-points, 7 steps) to 49 s (12 atoms, 450 k-points, 4 steps) on 16 vCPUs, summing to 84 s.", "Our DFT code, r²SCAN+rVV10 relaxation, 2 runs (6 atoms, 128 k-points, spin-polarised): 14 s (6 steps) and 46 s (2 steps) on 4 vCPUs.", "Our DFT code, r²SCAN+rVV10 single point with band energies (6 atoms, 900 k-points, bands at 144 k-points, spin-polarised): 21 s on 16 vCPUs (Intel Xeon).", "Our DFT code, r²SCAN+rVV10 single point with density of states (6 atoms, 243 k-points, 1,944-point k-mesh for the density of states, spin-polarised): 15 s on 16 vCPUs (Intel Xeon).", "Our DFT code, r²SCAN+rVV10+SOC single point with density of states (6 atoms, 243 k-points, 1,944-point k-mesh for the density of states): 53 s on 16 vCPUs (Intel Xeon).", "Together these used 1.9 vCPU-hours."]}}